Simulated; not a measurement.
{"formula": "P2N6H10S", "space_group": "P2_1/c", "property": "point defect", "of": {"defect": "S vacancy"}, "method": {"name": "DD-RSH-CAM supercell at one k-point, with the atoms held where r²SCAN+rVV10 left them after a search in PBEsol, and corrected for its size", "program": "VASP 6.6.1, with our DFT code for the band gap and the permittivities, and pydefect 0.10.1 for the correction", "known_error": "Seven anion vacancies' levels were 0.2 eV from measured ones on average."}, "notes": ["Charges from +2 to −2 were calculated, in a supercell of 152 atoms whose images lie 11.7 Å apart. There, at one mean-value k-point, away from Γ, VASP relaxed ten defect structures with PBEsol, and then, with r²SCAN+rVV10, the best at each charge that the defect held. A relaxation stops, often at its first step in the second functional, once it is predicted to gain under 4 meV more in the first or 8 meV in the second, and that gain is counted. One that runs out of steps may have up to 50 meV left. The size correction (after Kumagai and Oba) uses a static permittivity of 4.4 to 6.3 by axis.", "Only the nearest neighbours are listed, so longer bonds may be left out.", "The remaining notes are on the crystal's structure and ground state.", "In a crystal of molecules, the gap in r²SCAN+rVV10 was typically 35 to 45% narrower than by G₀W₀ in our tests."], "caution": "Some of these results are doubtful; see the notes after them.", "values": {"host_band_gap_eV": 7.3, "stable_charges": [2, 1, 0, -1], "transition_levels": [{"charges": "+2/+1", "above_valence_band_eV": 2.01, "below_conduction_band_eV": 5.29}, {"charges": "+1/0", "above_valence_band_eV": 2.34, "below_conduction_band_eV": 4.96}, {"charges": "0/-1", "above_valence_band_eV": 6.58, "below_conduction_band_eV": 0.72}]}, "structure": {"cell": {"a": 9.954, "b": 7.555, "c": 9.862, "beta": 107.38}, "sites": [["P", "4e", 0.1345, 0.0851, 0.2152], ["P", "4e", 0.3074, 0.6985, 0.6583], ["N", "4e", 0.0125, 0.5631, 0.2424], ["N", "4e", 0.0803, 0.2203, 0.0761], ["N", "4e", 0.1689, 0.6159, 0.6813], ["N", "4e", 0.2995, 0.5895, 0.1267], ["N", "4e", 0.339, 0.6026, 0.523], ["N", "4e", 0.4389, 0.6881, 0.8076], ["H", "4e", -0.0053, 0.1758, -0.0031], ["H", "4e", 0.0186, 0.0389, 0.6769], ["H", "4e", 0.0581, 0.6766, 0.2208], ["H", "4e", 0.1569, 0.242, 0.5329], ["H", "4e", 0.2691, 0.542, 0.0261], ["H", "4e", 0.263, 0.5242, 0.4601], ["H", "4e", 0.2971, 0.4998, 0.2027], ["H", "4e", 0.3993, 0.6631, 0.4693], ["H", "4e", 0.4516, 0.5649, 0.8517], ["H", "4e", 0.4687, 0.2347, 0.7032], ["S", "4e", 0.2975, 0.2078, 0.3538]], "relaxed_in": "r²SCAN+rVV10", "starting_structure": "a calculated one from the Materials Project"}, "ground_state": {"method": "r²SCAN+rVV10", "program": "our DFT code", "energy_above_hull_meV_per_atom": 0, "magnetic_order": "none"}, "notes_on_the_results": {"notes": ["VASP then ran DD-RSH-CAM on five of the defect's structures and on the perfect cell, with the atoms held. Those are the states that were stable in r²SCAN or might become so, and the hybrid hasn't tested any other charge. The valence-band top is the perfect cell's highest level, moved by r²SCAN's step from its k-point to the true top, and the gap of 7.3 eV is DD-RSH-CAM's by our DFT code. DD-RSH-CAM's share of exact exchange falls from 100% at short range to 33% at long range, which is the inverse of the crystal's electronic permittivity, and is half way between at 0.4 Å.", "As the Fermi level rises through the gap, the defect's charge goes from +2 to +1, then 0, then −1. (+2/+1) lies 2.01 eV above the valence-band top and 5.29 eV below the conduction-band bottom. (+1/0) lies 2.34 eV above the valence-band top and 4.96 eV below the conduction-band bottom. (0/−1) lies 6.58 eV above the valence-band top and 0.72 eV below the conduction-band bottom.", "Counting from the valence-band top, the study from r²SCAN+rVV10's energies, in HSE06's gap of 5.7 eV, has (+2/+1) at 0.97 eV; (+1/0) at 1.30 eV; (0/−1) at 5.29 eV. That puts (+2/+1) 4.68 eV, (+1/0) 4.35 eV and (0/−1) 0.36 eV below HSE06's conduction-band bottom.", "At a charge of +2, its nearest P (at first 2.01 Å away) moves about 0.35 Å outwards. At a charge of +1, with one unpaired electron and 83% of the atoms' spin on one P and two N, its nearest P (at first 2.01 Å away) moves about 0.05 Å outwards. At a charge of 0, its nearest P (at first 2.01 Å away) moves about 0.15 Å inwards. At a charge of −1, with one unpaired electron and 52% of the atoms' spin on four N, one H atom nearby moves 1.7 Å towards the site, and then has 1 N at 1.03 Å, while one other H atom moves 1.0 Å towards the site.", "At a charge of +2, DD-RSH-CAM leaves a force of 1.1 eV/Å, net of any in the perfect cell, on an atom, so that state might gain up to some tenths of an eV by relaxing.", "In the study in r²SCAN, the last electron at a charge of −1 is bound hardly more deeply, if at all, than one that traps itself in the perfect crystal, which gains 1.17 eV with its self-interaction avoided. So it may belong or pass to the host, and that charge may not be stable."]}, "run_times": {"this_property": ["Our DFT code, r²SCAN DFPT permittivity and Born charges with their ground state (76 atoms, 18 k-points, further k-points of its own for the field's response): 58 s on 16 vCPUs (Intel Xeon).", "Our DFT code, RPA@r²SCAN dielectric matrix at one q-point with its ground state (76 atoms, 1 k-point, 2,953 empty bands, 100 eV screening cutoff): 2.7 min on 16 vCPUs (Intel Xeon).", "Our DFT code, DD-RSH-CAM single point (76 atoms, 8 k-points): 2.1 min on 32 vCPUs (Intel Xeon).", "Our DFT code, r²SCAN single point, 2 runs (76 atoms): 9 s (18 k-points) and 29 s (60 k-points) on 16 vCPUs (Intel Xeon).", "Our DFT code, r²SCAN single point with band energies, 3 runs (76 atoms): from 8 s (18 k-points, bands at 5 k-points) to 42 s (18 k-points, bands at 68 k-points) on 16 vCPUs, summing to 73 s.", "Our DFT code, HSE06 single point (76 atoms, 8 k-points): 89 s on 32 vCPUs (Intel Xeon).", "Our DFT code, r²SCAN DFPT Γ-point phonons, permittivity and Born charges with their ground state (76 atoms, 18 k-points, further k-points of its own for the field's response): 4.8 min on 16 vCPUs (Intel Xeon).", "pydefect, finite-size charge corrections, 24 runs: 2 to 3 s each on 4 vCPUs, summing to 57 s.", "Its runs, timed or not, include those on the perfect crystal, and the semilocal search for the defect's structures."]}}